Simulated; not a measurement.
{"formula": "Sr2Ag3", "space_group": "Cmcm", "property": "relaxed structure and formation energy", "method": {"name": "r²SCAN", "program": "dft", "known_error": "On alloys and other crystals with few anions or none in our tests, it missed measured formation enthalpies by 0.05 eV per atom and volumes by 1.5% on average. Its competing phases and elements may have used any of our builds. Put on one zero, their energies agreed within 0.13 meV per atom in nine of ten, but about one magnetic run in fifty ended in another state."}, "notes": ["A learned potential took the relaxation's first steps, and DFT finished it. No distortion of lower symmetry was looked for, except any that an order of spins or orbitals brings, so the crystal may be unstable against one.", "The hull is built from a list of measured and predicted phases of these elements, in the same method. Most of those were relaxed by a learned potential and then loosely by DFT, which in a few left the potential's cell as it was.", "In our tests the cohesive energies of 22 transition metals missed by 0.4 eV per atom on average, and a compound carries its elements' errors in proportion.", "The states at the Fermi level are averaged over about 0.1 eV.", "A label such as Sr1 counts that element's sites, in the structure's order.", "The formation energy is relative to fcc Sr (ferromagnetic in r²SCAN, unlike the real metal; the moments lower that metal by about 8 meV per Sr atom) and fcc Ag.", "Our list of phases has no other structure of this formula, so none was compared."], "structure": {"cell": {"a": 4.228, "b": 28.88, "c": 4.726}, "sites": [["Sr", "4c", 0, 0.0708, 0.25], ["Sr", "4c", 0, 0.797, 0.25], ["Ag", "4c", 0, 0.3822, 0.25], ["Ag", "4c", 0, 0.4765, 0.25], ["Ag", "4c", 0, 0.6711, 0.25]], "relaxed_in": "r²SCAN", "before_relaxation": {"source": "a calculated one from the Alexandria database", "space_group": "Cmcm", "cell": {"a": 4.299, "b": 29.382, "c": 4.694}, "sites": [["Sr", "4c", 0, 0.0705, 0.25], ["Sr", "4c", 0, 0.7962, 0.25], ["Ag", "4c", 0, 0.3816, 0.25], ["Ag", "4c", 0, 0.4756, 0.25], ["Ag", "4c", 0, 0.6736, 0.25]]}}, "values": {"formation_energy_eV_per_atom": -0.271, "energy_above_hull_meV_per_atom": 17, "cohesive_energy_eV_per_atom": 2.71, "band_gap_eV": 0.0, "states_at_fermi_level_per_eV_per_atom": 0.46, "unenhanced_sommerfeld_coefficient_mJ_per_K2_per_mol_of_atoms": 1.09, "density_g_per_cm3": 5.74, "volume_Å3_per_atom": 28.86, "magnetic_order": "none", "dimensions_of_bonding": 3, "is_polar": false, "nearest_neighbours_Å": {"Ag–Ag": 2.72, "Sr–Ag": 3.24}, "neighbours": {"Sr1": "12 Ag (10 at 3.45 and 2 at 3.59 Å)", "Sr2": "7 Ag (2 at 3.24, 4 at 3.30 and 1 at 3.64 Å) and 6 Sr (4 at 4.17 and 2 at 4.23 Å)", "Ag1": "3 Ag (1 at 2.73 and 2 at 2.82 Å) and 6 Sr (2 at 3.24 and 4 at 3.45 Å)", "Ag2": "3 Ag (2 at 2.72 and 1 at 2.73 Å) and 6 Sr at 3.45 Å", "Ag3": "2 Ag at 2.82 Å (114° apart) and 7 Sr (4 at 3.30, 2 at 3.59 and 1 at 3.64 Å)"}, "lowest_mixture_of_other_formulas": [{"formula": "SrAg2", "space_group": "Imma", "share_of_atoms": 0.6, "formation_energy_eV_per_atom": -0.287, "structure_is_from": "the Materials Project"}, {"formula": "SrAg", "space_group": "Pnma", "share_of_atoms": 0.4, "formation_energy_eV_per_atom": -0.289, "structure_is_from": "the Materials Project"}], "energy_above_that_mixture_meV_per_atom": 17}, "notes_on_the_results": {"notes": ["The relaxed crystal is itself among the listed phases, one from Alexandria.", "No lower state came from starting with parallel or opposed spins."]}, "run_times": {"relaxation_and_ground_state": ["The learned potential PET-MAD, first guess at the structure, which DFT may not use (10 atoms): 13 s on 4 vCPUs (AMD EPYC).", "r²SCAN single point, 9 runs (10 atoms): from 10 s (120 k-points, light settings) to 56 s (120 k-points, spin-polarised, light settings) on 4 vCPUs (AMD EPYC), summing to 4.5 min.", "r²SCAN single point, 3 runs: from 10 s (10 atoms, 432 k-points) to 39 s (20 atoms, 80 k-points, spin-polarised, light settings) on 16 vCPUs (AMD EPYC), summing to 65 s.", "r²SCAN relaxation, 2 runs (10 atoms, 5 steps): 12 s (160 k-points) and 22 s (432 k-points) on 16 vCPUs (AMD EPYC).", "r²SCAN single point with band energies (10 atoms, 243 k-points, bands at 177 k-points): 15 s on 16 vCPUs (AMD EPYC).", "Together these used 49 vCPU-minutes."]}}